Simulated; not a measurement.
{"formula": "AuPS2", "space_group": "Cm", "property": "Mössbauer parameters", "of": {"nucleus": "197Au"}, "method": {"name": "r²SCAN+rVV10", "program": "dft", "known_error": "Those of linear gold(I) were 11 to 38% too small, and those of square-planar gold(III) up to 1.9 mm/s off, most of all where the measured one is near zero."}, "notes": ["Spin–orbit coupling is left out, which can move the gradients at and beside Au. In our tests it moved some heavy elements' by next to nothing, and Bi's in Bi₂Se₃ by over half.", "The line was fitted to shifts from −1.47 to +2.45 mm/s, so one outside that range may be further off."], "caution": "The crystal's structure or ground state is in some doubt; see the notes after the results.", "values": {"sites": {"Au": {"isomer_shift_mm_per_s": null, "quadrupole_splitting_mm_per_s": 3.41, "Vzz_1e21_V_per_m2": 32.0, "asymmetry": 0.13, "Vzz_axis": "at 87° to its shortest bond (to P)"}}}, "structure": {"cell": {"a": 11.543, "b": 3.591, "c": 4.294, "beta": 103.3}, "sites": [["Au", "2a", 0, 0, 0], ["P", "2a", 0.4394, 0, 0.2854], ["S", "2a", 0.282, 0, 0.3755], ["S", "2a", 0.5781, 0, 0.7058]], "relaxed_in": "r²SCAN+rVV10", "starting_structure": "a calculated one from the Alexandria database"}, "ground_state": {"method": "r²SCAN+rVV10", "program": "dft", "energy_above_hull_meV_per_atom": 18, "magnetic_order": "none"}, "notes_on_the_results": {"notes": ["The parameters are for atoms at rest. Velocities are for the γ ray of 77.3 keV. The splitting has the sign of eQVzz, for the ground level's tabulated quadrupole moment Q of +547 mb (Stone, IAEA, INDC(NDS)-0833, 2021).", "At Au the isomer shift comes out as +3.18 mm/s.", "By Löwdin's projections in the DFT code, Au's d orbitals hold 9.47 electrons, and dxy + dx²−y² − (dxz + dyz)/2 − dz² is −0.33, with z along the axis of Vzz. These counts move charge from anions to cations, so they compare only between sites with like neighbours, and to about 0.03 electron. A positive imbalance makes Vzz more positive, but uneven p orbitals, which aren't counted, often outweigh it.", "The isomer shift is against a source in Pt, from the density at the nucleus by a straight line that is fitted to the measured shifts of 12 sites. It misses those by nearly a fifth of their range, so the shift isn't given as a value.", "The remaining notes are on the crystal's structure and ground state.", "At its size, the gap in r²SCAN+rVV10 is typically 20 to 40% too narrow, by our tests, and can be under half the real one."]}, "run_times": {"this_property": ["r²SCAN+rVV10 single point with electric field gradients (4 atoms, 450 k-points): 23 s on 4 vCPUs (Intel Xeon).", "r²SCAN+rVV10 single point (4 atoms, 450 k-points): 15 s on 4 vCPUs (AMD EPYC).", "Together these used 2.5 vCPU-minutes."]}}